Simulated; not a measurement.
{"formula": "RbBeF3", "space_group": "P2_12_12_1", "property": "refractive index and optical absorption", "method": {"name": "r²SCAN by independent particles, moved to HSE06's gap, without excitons, local fields, phonons or spin–orbit coupling", "program": "dft", "known_error": "In our tests on 54 crystals with direct gaps over 1.2 eV, it missed the refractive index measured below the gap by 3% on average, while Abbe numbers were about a quarter too high, and absorption near the edge was often only half the measured."}, "notes": ["The onsets rest on HSE06's gap, which is too narrow in such halides, and leave out excitons, which lower a real edge and so take back part of that error. In our tests on five, that gap lay from 1.5 eV under the measured edge of absorption to 0.3 above it.", "The remaining notes are on the crystal's structure and ground state.", "The gap of a halide in r²SCAN is typically 25 to 35% too narrow, by our tests."], "structure": {"cell": {"a": 4.612, "b": 5.71, "c": 12.288}, "sites": [["Rb", "4a", 0.2285, 0.1934, 0.3577], ["Be", "4a", 0.1679, 0.7869, 0.57], ["F", "4a", 0.1705, 0.2761, 0.9593], ["F", "4a", 0.2312, 0.6016, 0.6546], ["F", "4a", 0.237, 0.0366, 0.6018]], "relaxed_in": "r²SCAN", "starting_structure": "a calculated one from the Materials Cloud three-dimensional crystals database, as copied in the data set Massive Atomic Diversity"}, "values": {"refractive_index_at_long_wavelengths": 1.36, "electronic_permittivity": 1.85, "refractive_index_at_589_nm": 1.37, "refractive_index_at_589_nm_by_polarisation": {"along a": 1.36, "along b": 1.36, "along c": 1.37}, "birefringence_at_long_wavelengths": 0.002, "birefringence_at_589_nm": 0.002, "abbe_number": 120, "onset_of_direct_absorption_at_1_per_μm_eV": 9.43, "onset_above_band_gap_eV": 0.33, "onset_of_direct_absorption_at_10_per_μm_eV": 10.24, "direct_absorption_at_589_nm_per_μm": 0, "efficiency_of_an_ideal_solar_cell_0.5_μm_thick_by_direct_absorption_percent": 0.0}, "measured": ["Measured on RbBeF3 (phase not stated): refractive index 1.338 (at 589 nm)."], "ground_state": {"method": "r²SCAN", "program": "dft", "energy_above_hull_meV_per_atom": 0, "magnetic_order": "none"}, "notes_on_the_results": {"notes": ["Every transition is moved up by 1.35 eV, which makes the least direct gap 9.12 eV, as in HSE06. The band gap in HSE06 is 9.10 eV, and without phonons nothing is absorbed between the two.", "The transition across r²SCAN's least direct gap, at Γ, is weak: its Kane energy 2|p|²/m is 0.32 eV, as a mean over polarisations (0.00 along a, 0.97 along b and 0.00 along c). The first transition at that point whose mean Kane energy is 1 eV or more lies 0.29 eV higher.", "Direct absorption that is under 1 per μm, but can still matter in a thick piece, begins at the least direct gap of 9.12 eV.", "Some polarisation reaches 1 per μm at 9.26 eV, and at 9.60 eV all of them do, a spread of 0.33 eV. By axis, it is first reached at 9.41 eV along a, 9.26 eV along b and 9.60 eV along c.", "Up to 16 eV, the mean ε₂, smoothed, has peaks of 1.1 at 13.3 eV and 1.0 at 14.2 eV."]}, "run_times": {"this_property": ["HSE06 single point with band energies (20 atoms, 18 k-points, bands at 7 k-points): 26 s on 16 vCPUs (AMD EPYC).", "r²SCAN single point with independent-particle optics, 2 runs (20 atoms, 60 k-points): 29 s (1 k-point for the optics, 53 empty bands) and 8.2 min (81 empty bands) on 4 vCPUs (AMD EPYC).", "Together these used 42 vCPU-minutes."]}}